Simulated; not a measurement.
{"formula": "ZnBeSe2", "space_group": "Pmc2_1", "property": "dielectric response", "method": {"name": "r²SCAN perturbation theory, at 0 K", "program": "dft", "known_error": "In our tests against measurements, in r²SCAN, electronic permittivities of main-group and closed-shell compounds were typically 4% too high (65 crystals), and static ones under 20 were 4% off (85, mostly measured at room temperature)."}, "notes": ["The indices and the reflectance, at normal incidence, hold well below the gap and above the vibrations, and the polarisability is by Clausius and Mossotti's relation. A single permittivity is a mean over directions, and the single index and the reflectance follow from the mean electronic permittivity. The principal indices are listed lowest first, and the birefringence is their spread.", "Tensors have x along a and y in the plane of a and b, and a Born tensor is that of the atom at its site's listed position, with a row for each direction of the field. An element's sites are numbered in the structure's order.", "The listed frequencies are harmonic, at Γ and transverse, with each degenerate set given once. Stability away from Γ wasn't calculated.", "The static permittivity is for a cell that keeps its shape, so it leaves out any part from a piezoelectric strain.", "The remaining notes are on the crystal's structure and ground state.", "The gap in r²SCAN is typically 20 to 30% too narrow, by our tests."], "caution": "Some of these results are doubtful; see the notes after them.", "structure": {"cell": {"a": 3.802, "b": 6.64, "c": 6.288}, "sites": [["Zn", "2a", 0, 0.171, 0], ["Be", "2b", 0.5, 0.3395, 0.4964], ["Se", "2a", 0, 0.1822, 0.3883], ["Se", "2b", 0.5, 0.3525, 0.8543]], "relaxed_in": "r²SCAN", "starting_structure": "a calculated one from the Alexandria database"}, "values": {"static_permittivity": 8.5, "electronic_permittivity": 5.94, "ionic_permittivity": 2.55, "refractive_index": 2.44, "principal_refractive_indices": [2.417, 2.441, 2.456], "birefringence": 0.04, "reflectance_below_the_gap": 0.175, "electronic_polarisability_Å3_per_formula_unit": 11.8, "static_permittivity_tensor": [[8.4, 0, 0], [0, 8.31, 0], [0, 0, 8.78]], "electronic_permittivity_tensor": [[5.84, 0, 0], [0, 5.96, 0], [0, 0, 6.03]], "born_charges_e": [{"site": "Zn", "mean": 1.96, "tensor": [[1.84, 0, 0], [0, 1.99, -0.09], [0, 0.03, 2.05]]}, {"site": "Be", "mean": 1.7, "tensor": [[1.74, 0, 0], [0, 1.59, -0.09], [0, 0.05, 1.76]]}, {"site": "Se1", "mean": -1.81, "tensor": [[-1.9, 0, 0], [0, -1.75, -0.07], [0, -0.05, -1.78]]}, {"site": "Se2", "mean": -1.85, "tensor": [[-1.68, 0, 0], [0, -1.83, -0.06], [0, -0.09, -2.03]]}], "infrared_active_frequencies_cm-1": [72, 101, 103, 134, 170, 195, 207, 211, 215, 219, 227, 228, 416, 455, 485, 488, 518], "permittivity_that_each_adds": [0.0, 0.02, 0.13, 0.19, 0.13, 0.04, 0.01, 0.05, 0.24, 0.38, 0.25, 0.0, 0.49, 0.24, 0.14, 0.05, 0.19], "other_optical_frequencies_cm-1": [64, 88, 215, 423], "highest_polar_longitudinal_frequency_cm-1": 547}, "ground_state": {"method": "r²SCAN", "program": "dft", "energy_above_hull_meV_per_atom": 23, "magnetic_order": "none"}, "notes_on_the_results": {"notes": ["The k-mesh may be coarse for the vibrations. It wasn't refined further, since a small error in their forces would change the static permittivity by under 4%.", "Of the 2.55 that the ions add to the mean permittivity, 0.49 comes from the vibration at 416 cm⁻¹ (kinetic energy 90% Be), 0.38 from that at 219 cm⁻¹ (54% Zn and 46% Se) and 0.25 from that at 227 cm⁻¹ (68% Se and 32% Zn). The lowest vibration that adds 0.1 or more is at 103 cm⁻¹ (65% Se and 29% Zn), and adds 0.13. The polar vibrations' mean frequency, weighted by what each adds and taken over inverse squares, is 219 cm⁻¹.", "The lowest optical vibration's kinetic energy is 54% Zn and 46% Se, and the highest one's 96% Be."]}, "run_times": {"this_property": ["r²SCAN DFPT Γ-point phonons, permittivity and Born charges with their ground state (8 atoms, 90 k-points, further k-points of its own for the field's response): 38 s on 16 vCPUs (Intel Xeon)."]}}